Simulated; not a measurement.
{"formula": "BaIr2B2", "space_group": "Fddd", "property": "Mössbauer parameters", "of": {"nucleus": "193Ir"}, "method": {"name": "r²SCAN", "program": "dft", "known_error": "These runs use's own PAW data, which differ from the ground state's."}, "notes": ["Spin–orbit coupling is left out, which can move the gradients at and beside Ir. In our tests it moved some heavy elements' by next to nothing, and Bi's in Bi₂Se₃ by over half."], "structure": {"origin_choice": 2, "cell": {"a": 6.222, "b": 9.56, "c": 10.828}, "sites": [["Ba", "8a", 0.125, 0.125, 0.125], ["Ir", "16g", 0.125, 0.125, 0.493], ["B", "16f", 0.125, 0.456, 0.125]], "relaxed_in": "r²SCAN", "starting_structure": "a calculated one from the Open Quantum Materials Database"}, "values": {"sites": {"Ir": {"isomer_shift_mm_per_s": 0.97, "quadrupole_splitting_mm_per_s": 5.69, "Vzz_1e21_V_per_m2": 36.2, "asymmetry": 0.34, "Vzz_axis": "at 60° to its shortest bond (to B)"}}}, "ground_state": {"method": "r²SCAN", "program": "dft", "energy_above_hull_meV_per_atom": 0, "magnetic_order": "none"}, "notes_on_the_results": {"notes": ["The parameters are for atoms at rest. Velocities are for the γ ray of 73 keV. The splitting has the sign of eQVzz, for the ground level's tabulated quadrupole moment Q of +751 mb (Stone, IAEA, INDC(NDS)-0833, 2021).", "By Löwdin's projections in the DFT code, Ir's d orbitals hold 7.84 electrons, and dxy + dx²−y² − (dxz + dyz)/2 − dz² is −0.36, with z along the axis of Vzz. These counts move charge from anions to cations, so they compare only between sites with like neighbours, and to about 0.03 electron. A positive imbalance makes Vzz more positive, but uneven p orbitals, which aren't counted, often outweigh it.", "The isomer shift is against Ir metal, from the density at the nucleus by a straight line that is fitted to the measured shifts of 7 sites. So few sites make the known error itself unsure, and five of them are complex ions, which we calculated in salts of our own choice."]}, "run_times": {"this_property": ["r²SCAN single point with electric field gradients (10 atoms, 2,592 k-points): 3.1 min on 4 vCPUs (Intel Xeon).", "r²SCAN single point with electric field gradients on a coarser k-mesh as a check (10 atoms, 1,215 k-points): 47 s on 4 vCPUs (Intel Xeon).", "r²SCAN single point (10 atoms, 576 k-points): 33 s on 4 vCPUs (AMD EPYC).", "Together these used 18 vCPU-minutes."]}}